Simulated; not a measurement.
{"formula": "Si3N4", "space_group": "P31c", "property": "point defect", "of": {"defect": "B on N's site", "site": ["N", "2a", 0, 0, 0.2927]}, "method": {"name": "DD-RSH-CAM supercell at one k-point, with the atoms relaxed from where r²SCAN left them after a search in PBEsol, and corrected for its size, with r²SCAN's changes of energy in a larger supercell of 168 atoms", "program": "VASP 6.6.1, with our DFT code for the band gap and the permittivities, and pydefect 0.10.1 for the correction", "known_error": "This sort of defect wasn't checked systematically, but donors' levels deeper than 0.1 eV were 0.4 eV from measured ones on average, and anion vacancies' 0.2 eV; those tests had no larger supercell and no relaxation in the hybrid. This method failed a later check on impurities of many sorts, though it would have passed without the cases in Ge. It missed 6 of 24 measured levels, and we allowed at most a fifth. With each missed one put at a band edge, it was off by 19% of the gap on average, and a guess of mid-gap by 28%. That leaves out 82 more, which it hadn't settled or hadn't been run for. Of the 17 in hosts other than Ge it missed 3, and was off by 14%, against that guess's 25%."}, "notes": ["Each charge's spin was chosen at a k-point that splits degenerate levels, and in PBEsol unless another came close there, so a higher one may be the true one. Only the nearest neighbours are listed, so longer bonds may be left out. An element's sites are numbered in the order in which the structure lists them.", "The remaining notes are on the crystal's structure and ground state.", "The gap in r²SCAN is typically 20 to 30% too narrow, by our tests."], "caution": "Some of these results are doubtful; see the notes after them.", "structure": {"cell": {"a": 7.752, "c": 5.62}, "sites": [["Si", "6c", 0.082, 0.5125, 0], ["Si", "6c", 0.0863, 0.8329, 0.2921], ["N", "2a", 0, 0, 0.2927], ["N", "2b", "1/3", "2/3", 0.9444], ["N", "6c", 0.0034, 0.6852, 0.0386], ["N", "6c", 0.0455, 0.3902, 0.2727]], "relaxed_in": "r²SCAN", "starting_structure": "a calculated one from the Materials Project"}, "values": {"host_band_gap_eV": 7.29, "stable_charges": [2, 1, 0, -1, -2], "transition_levels": [{"charges": "+2/+1", "above_valence_band_eV": 0.61, "below_conduction_band_eV": 6.69}, {"charges": "+1/0", "above_valence_band_eV": 1.19, "below_conduction_band_eV": 6.11}, {"charges": "0/-1", "above_valence_band_eV": 4.7, "below_conduction_band_eV": 2.59}, {"charges": "-1/-2", "above_valence_band_eV": 5.67, "below_conduction_band_eV": 1.62}], "capture_of_a_carrier": {"charge_before": -1, "captures": "hole", "zero_phonon_line_eV": 4.7, "relaxation_energy_eV": 1.3, "mean_phonon_energy_meV": 69, "huang_rhys_factor": 18.8, "classical_barrier_to_nonradiative_capture_eV": 2.22, "emission_peak_if_radiative_eV": 3.4, "emission_width_at_300_K_eV": 0.76}}, "ground_state": {"method": "r²SCAN", "program": "our DFT code", "energy_above_hull_meV_per_atom": 0, "magnetic_order": "none"}, "notes_on_the_results": {"notes": ["Charges from +2 to −2 were calculated, in a supercell of 84 atoms whose images lie 9.6 Å apart. There, at one mean-value k-point, away from Γ, VASP relaxed 144 defect structures with PBEsol, and then, with r²SCAN, the best at each charge that the defect held. A relaxation stops, often at its first step in the second functional, once it is predicted to gain under 4 meV more in the first or 8 meV in the second, and that gain is counted. One that runs out of steps may have up to 50 meV left. The size correction (after Kumagai and Oba) uses a static permittivity of 7.6 to 7.8 by axis. Each of three sites of N had its own search through the charges. The numbers here are for the site N1, on which the defect costs least in r²SCAN, to within 0.05 eV, at a charge of 0. Of the four sites that N has, only three were calculated.", "VASP then relaxed the perfect cell and five of the defect's structures in DD-RSH-CAM, on the same lattice. The perfect cell's atoms moved by up to 0.02 Å, which gained 0.03 eV, and the defect's structures were given the same moves beforehand. The valence-band top is the perfect cell's highest level, moved by r²SCAN's step from its k-point to the true top. The gap of 7.29 eV is DD-RSH-CAM's by our DFT code on r²SCAN's structure, plus the 0.02 eV by which relaxing widened it at the cell's k-point. DD-RSH-CAM's share of exact exchange falls from 100% at short range to 25% at long range, which is the inverse of the crystal's electronic permittivity, and is half way between at 0.3 Å.", "With r²SCAN, VASP also relaxed the states that are stable or nearly so in a larger supercell, of 168 atoms whose images lie 13.4 Å apart, and corrected them likewise. That changed their energies by +0.08 eV at +2, +0.11 eV at +1, +0.12 eV at 0, +0.03 eV at −1 and +0.04 eV at −2. DD-RSH-CAM wasn't run in that cell, and its energies at those charges are given the same changes.", "As the Fermi level rises through the gap, the defect's charge goes from +2 to +1, then 0, then −1, then −2. (+2/+1) lies 0.61 eV above the valence-band top and 6.69 eV below the conduction-band bottom. (+1/0) lies 1.19 eV above the valence-band top and 6.11 eV below the conduction-band bottom. (0/−1) lies 4.70 eV above the valence-band top and 2.59 eV below the conduction-band bottom. (−1/−2) lies 5.67 eV above the valence-band top and 1.62 eV below the conduction-band bottom.", "Counting from the valence-band top, the study from r²SCAN's energies, in HSE06's gap of 6.1 eV, has (+2/+1) at 0.11 eV; (+1/0) at 0.74 eV; (0/−1) at 3.91 eV; (−1/−2) at 5.02 eV. That puts (+2/+1) 6.02 eV, (+1/0) 5.40 eV, (0/−1) 2.22 eV and (−1/−2) 1.11 eV below HSE06's conduction-band bottom.", "At a charge of −2, it has 3 Si at 1.79 Å, where N had 3 Si at 1.73 Å. At a charge of −1, with one unpaired electron and 60% of the atoms' spin on one B, it has 3 Si at 1.85 Å, where N had 3 Si at 1.73 Å. At a charge of 0, it has 1 N at 1.73 Å and 3 Si at 1.94 Å, where N had 3 Si at 1.73 Å, and lies 0.6 Å off the site. At a charge of +1, with one unpaired electron and 36% of the atoms' spin on one B, it has 1 N at 1.64 Å and 1 Si at 1.96 Å, where N had 3 Si at 1.73 Å (of which 2 Si are now 2.01 to 2.07 Å away), and lies 0.7 Å off the site. At a charge of +2, with two unpaired electrons and 39% of the atoms' spin on one B, it has 1 N at 1.55 Å, where N had 3 Si at 1.73 Å (of which 3 Si are now 2.11 Å away), and lies 0.8 Å off the site.", "The defect's own relaxation in DD-RSH-CAM gained 0.04 eV at +2, 0.02 eV at +1, 0.01 eV at 0, 0.01 eV at −1 and 0.01 eV at −2.", "At a charge of −1 the defect can capture a hole from the valence-band top, which frees 4.70 eV. The atoms then move, by 2.8 amu^½ Å in mass-weighted distance, and give 1.30 eV to phonons, so the emission peaks at 3.40 eV. Of that relaxation, 0.24 eV is the correction for the cell's size, mostly for the ions' polarisation beyond it. The motion and its forces are only those within the cell. By the forces that set off that motion, the phonons' mean energy is 69 meV, and so the Huang–Rhys factor is 19. That makes the band 0.71 eV wide at half its height in the cold, and 0.76 eV at 300 K. The two states' parabolas cross 2.2 eV up, which is the classical barrier to capture without light. Any error in DD-RSH-CAM's gap passes into these energies. Stiff modes rule the phonons' mean energy, so the Huang–Rhys factor is a lower bound. This hybrid's light wasn't checked against measurement.", "The levels on the other sites are only for information, and are from r²SCAN's energies in the first supercell, counted from HSE06's valence-band top. On N3 it costs 1.32 eV more in mid-gap, and has (+4/0) at 0.86 eV; (0/−1) at 2.75 eV; (−1/−2) at 4.33 eV. On N4 it costs 1.05 eV more in mid-gap, and has (+4/+2) at 0.59 eV; (+2/+1) at 0.60 eV; (+1/0) at 0.61 eV; (0/−1) at 2.81 eV; (−1/−2) at 4.64 eV.", "In the study in r²SCAN, the last hole at a charge of +2 is bound hardly more deeply, if at all, than one that traps itself in the perfect crystal, which gains perhaps 0.29 eV with its self-interaction avoided. So it may belong or pass to the host, and that charge may not be stable.", "Another form of this crystal is 3 meV per atom lower, so this one may be unstable to a distortion that this supercell can't hold.", "The functionals r²SCAN, HSE06 and DD-RSH-CAM agree that this defect can turn positive (a donor level) or negative (an acceptor level), but not on its charges: in r²SCAN and DD-RSH-CAM it is stable at a charge of +2, +1, 0, −1 and −2; in HSE06 at +1, 0, −1 and −2. A level counts here however deep it is, and needn't dope the crystal. Of the levels that can be compared, (+1/0) differs most: r²SCAN, HSE06 and DD-RSH-CAM put it 12%, 9% and 16% of the way up their gaps, and differ by 7% of the gap. These results aren't independent: each hybrid starts from r²SCAN's structures and spins and tries no other charge, and r²SCAN takes HSE06's band edges."]}, "run_times": {"this_property": ["Our DFT code, r²SCAN DFPT permittivity and Born charges with their ground state (28 atoms, 36 k-points, further k-points of its own for the field's response): 18 s on 16 vCPUs (AMD EPYC).", "Our DFT code, RPA@r²SCAN dielectric matrix at one q-point with its ground state (28 atoms, 2 k-points, 1,220 empty bands, 150 eV screening cutoff): 26 s on 16 vCPUs (AMD EPYC).", "Our DFT code, DD-RSH-CAM single point (28 atoms, 24 k-points): 44 s on 16 vCPUs (AMD EPYC).", "Our DFT code, DD-RSH-CAM's screened stand-in single point with band energies (28 atoms, 24 k-points, bands at 1 k-point): 56 s on 16 vCPUs (AMD EPYC).", "Our DFT code, r²SCAN single point (28 atoms, 36 k-points): 8 s on 4 vCPUs (AMD EPYC).", "Our DFT code, HSE06 single point with band energies (28 atoms, 24 k-points, bands at 1 k-point): 51 s on 16 vCPUs (AMD EPYC).", "Our DFT code, r²SCAN single point with band energies (28 atoms, 80 k-points, bands at 4 k-points): 10 s on 4 vCPUs (AMD EPYC).", "Our DFT code, r²SCAN DFPT Γ-point phonons, permittivity and Born charges with their ground state (28 atoms, 36 k-points, further k-points of its own for the field's response): 52 s on 16 vCPUs (AMD EPYC).", "pydefect, finite-size charge corrections, 131 runs: 1 to 4 s each on 4 vCPUs (AMD EPYC), summing to 5.3 min.", "Its runs, timed or not, include those on the perfect crystal, and the semilocal search for the defect's structures."]}}